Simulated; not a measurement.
{"formula": "Ti6Ga2C", "space_group": "P-62m", "property": "plasma frequency and Fermi velocity", "method": {"name": "r²SCAN", "program": "The DFT code and BoltzTraP2 26.3.1", "known_error": "In our tests on 28 metals, its plasma frequencies missed the measured ones by 13% in the median and were mostly too high, most of all in the magnets Fe and FeSn, at 1.7 and 2.6 times the measured."}, "notes": ["BoltzTraP2 interpolated the bands from 348 irreducible k-points. The sums over the Fermi surface are at 300 K, without spin–orbit coupling. The plasma frequency is Drude's, unscreened. All electrons are taken to have one mean free path λ, which isn't calculated. Correlations that make electrons heavier are left out.", "These are the figures of the magnetic order that is given, and can change much with that order."], "caution": "The crystal's structure or ground state is in some doubt; see the notes after the results.", "values": {"plasma_frequency_eV": 2.2, "rms_fermi_velocity_1e5_m_per_s": 2.28, "resistivity_times_mean_free_path_1e-16_ohm_m2": 24.6, "lowest_plasma_frequency_eV": 1.31, "highest_plasma_frequency_eV": 3.34, "resistivity_times_mean_free_path_along_best_axis_1e-16_ohm_m2": 11.3, "resistivity_times_mean_free_path_along_worst_axis_1e-16_ohm_m2": 59.8}, "structure": {"cell": {"a": 6.937, "c": 3.188}, "sites": [["Ti", "3f", 0.2319, 0, 0], ["Ti", "3g", 0.6109, 0, 0.5], ["Ga", "2c", "1/3", "2/3", 0], ["C", "1b", 0, 0, 0.5]], "relaxed_in": "r²SCAN", "starting_structure": "a calculated one from the Alexandria database"}, "ground_state": {"method": "r²SCAN", "program": "dft", "energy_above_hull_meV_per_atom": 79, "magnetic_order": "antiferromagnetic", "kind_of_order_is_decided_in_this_method": false}, "notes_on_the_results": {"notes": ["The plasma frequency is 1.31 eV in the ab plane and 3.34 along c, with a root mean square of 2.20. On their own k-mesh, these sums have 0.53 states per eV and atom at the Fermi level.", "The resistivity times λ is 59.8 × 10⁻¹⁶ Ω m² in the ab plane and 11.3 along c, with a harmonic mean of 24.6.", "The remaining notes are on the crystal's structure and ground state.", "The magnetic order is undecided, since the lowest states are too close to rank with confidence. Only some starts reach its moments, and DFT often gives such a metal moments that the real one lacks, so this one's may not be real."]}, "run_times": {"this_property": ["r²SCAN single point with band energies, 5 runs (18 atoms, 392 k-points, spin-polarised): from 54 s (bands at 58 k-points) to 4.4 min (bands at 320 k-points) on 16 vCPUs, summing to 16 min.", "BoltzTraP2, band interpolation and Boltzmann transport, 3 runs (18 atoms, 18 bands): from 6 s (58 irreducible k-points) to 6 s (348 irreducible k-points) on 4 vCPUs (Intel Xeon), summing to 18 s.", "Together these used 4.3 vCPU-hours."]}}